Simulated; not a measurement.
{"formula": "HgCd3Te4", "space_group": "P-4m2", "property": "point defect", "of": {"defect": "Te on Hg's site"}, "method": {"name": "HSE06 supercell at one k-point, with the atoms held where r²SCAN+rVV10 left them after a search in PBEsol, and corrected for its size", "program": "VASP 6.6.1, with our DFT code for the band gap and the permittivities, and pydefect 0.10.1 for the correction", "known_error": "This sort of defect wasn't checked systematically, but donors' levels deeper than 0.1 eV were 0.3 eV from measured ones on average, and anion vacancies' 0.5 eV."}, "notes": ["Charges from +4 to −2 were calculated, in a supercell of 48 atoms whose images lie 10.3 Å apart. There, at one mean-value k-point, away from Γ, VASP relaxed 27 defect structures with PBEsol, and then, with r²SCAN+rVV10, the best at each charge that the defect held. A relaxation stops, often at its first step in the second functional, once it is predicted to gain under 4 meV more in the first or 8 meV in the second, and that gain is counted. One that runs out of steps may have up to 50 meV left. The size correction (after Kumagai and Oba) uses a static permittivity of 12.3 to 13.4 by axis.", "The remaining notes are on the crystal's structure and ground state.", "The ground state's two gaps alone don't show whether spin–orbit coupling has inverted the bands.", "Without spin–orbit coupling, a narrow gap in r²SCAN+rVV10 of a compound of Sb, Te, Hg or Tl can be too wide as well as too narrow.", "With spin–orbit coupling a gap in r²SCAN+rVV10 is usually too narrow, unless the bands are inverted, so it needn't be nearer the real one than the gap without."], "caution": "Some of these results are doubtful; see the notes after them.", "values": {"host_band_gap_eV": 1.11, "stable_charges": [2, 1, 0, -2], "transition_levels": [{"charges": "+2/+1", "above_valence_band_eV": 0.19, "below_conduction_band_eV": 0.92}, {"charges": "+1/0", "above_valence_band_eV": 0.34, "below_conduction_band_eV": 0.78}, {"charges": "0/-2", "above_valence_band_eV": 1.0, "below_conduction_band_eV": 0.12}]}, "structure": {"cell": {"a": 4.611, "c": 13.03}, "sites": [["Hg", "1a", 0, 0, 0], ["Cd", "1d", 0, 0, 0.5], ["Cd", "2f", 0.5, 0.5, 0.2501], ["Te", "2g", 0, 0.5, 0.1256], ["Te", "2g", 0, 0.5, 0.625]], "relaxed_in": "r²SCAN+rVV10", "starting_structure": "a calculated one from the Alexandria database"}, "ground_state": {"method": "r²SCAN+rVV10", "program": "our DFT code", "energy_above_hull_meV_per_atom": 3, "magnetic_order": "none"}, "notes_on_the_results": {"notes": ["VASP then ran HSE06 on five of the defect's structures and on the perfect cell, with the atoms held. Those are the states that were stable in r²SCAN or might become so, and the hybrid hasn't tested any other charge. The valence-band top is the perfect cell's highest level, moved by r²SCAN's step from its k-point to the true top, and the gap of 1.1 eV is HSE06's by our DFT code. These values leave out spin–orbit coupling, which narrows the ground state's gap by 0.25 eV.", "As the Fermi level rises through the gap, the defect's charge goes from +2 to +1, then 0, then −2. (+2/+1) lies 0.19 eV above the valence-band top and 0.92 eV below the conduction-band bottom. (+1/0) lies 0.34 eV above the valence-band top and 0.78 eV below the conduction-band bottom. (0/−2) lies 1.00 eV above the valence-band top and 0.12 eV below the conduction-band bottom. It takes more than one electron at once (negative U), and there the charge −1 lies 0.16 eV higher.", "Counting from the valence-band top, the study from r²SCAN+rVV10's energies, in the same gap, has (+2/+1) at 0.14 eV; (+1/0) at 0.34 eV; (0/−2) at 0.85 eV.", "At a charge of +2, it has 4 Te at 2.91 to 3.01 Å, where Hg had 4 Te at 2.83 Å. At a charge of +1, with one unpaired electron and 84% of the atoms' spin on two Te, it has 4 Te at 2.89 to 3.36 Å, where Hg had 4 Te at 2.83 Å, and lies 0.6 Å off the site. At a charge of 0, it has 3 Te at 2.89 to 2.95 Å, where Hg had 4 Te at 2.83 Å (of which 1 Te is now 3.68 Å away), and lies 1.0 Å off the site. At a charge of −2, it has 2 Cd at 2.87 Å and 2 Te at 2.97 to 3.05 Å, where Hg had 4 Te at 2.83 Å (of which 2 Te are now 3.87 to 3.90 Å away), and lies 2.0 Å off the site, and one Te atom has moved 1.7 Å away from the defect's site.", "That near the valence-band top, and at so high a charge, (+2/+1) may not lie in the gap at all, given the error of the correction for the cell's size. That near the conduction-band bottom, and at so high a charge, (0/−2) may not lie in the gap at all, given the error of the correction for the cell's size.", "At a charge of −2 it has moved so far that it is really an interstitial beside a vacancy. Places off the site weren't searched at a charge of +4, and so small an ion may lie lower at one. Only the nearest neighbours are listed, so longer bonds may be left out.", "The charge +1 is stable by only 0.08 eV, which is within this method's error, so it may not be stable at all."]}, "run_times": {"this_property": ["Our DFT code, r²SCAN single point, 2 runs (8 atoms): 8 s (32 k-points) and 12 s (128 k-points) on 4 vCPUs (AMD EPYC).", "Our DFT code, r²SCAN single point with band energies, 3 runs (8 atoms): from 11 s (100 k-points, bands at 3 k-points) to 29 s (100 k-points, bands at 63 k-points) on 4 vCPUs (AMD EPYC), summing to 52 s.", "Our DFT code, HSE06 single point (8 atoms, 50 k-points): 45 s on 16 vCPUs (AMD EPYC).", "Our DFT code, r²SCAN DFPT Γ-point phonons, permittivity and Born charges with their ground state (8 atoms, 128 k-points, further k-points of its own for the field's response): 83 s on 16 vCPUs (AMD EPYC).", "pydefect, finite-size charge corrections, 29 runs: 2 to 4 s each on 4 vCPUs, summing to 66 s.", "Its runs, timed or not, include those on the perfect crystal, and the semilocal search for the defect's structures."]}}